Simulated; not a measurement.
{"material": "amorphous B₂Hf₂O₇ on SiGe₃", "family": "amorphous insulators on silicon, germanium and other cubic channels", "design": {"channel": "SiGe3", "host": "Hf", "guest": "B", "share": 0.5, "nitrogen": 0}, "what": "one periodic stack of amorphous B₂Hf₂O₇ and SiGe₃(001), with two interfaces", "formula": "Hf24B24Ge64O100Si24", "method": "A stack is periodic, with two abrupt interfaces on SiGe₃(001), and has no native oxide, interlayer, hydrogen or fixed charge. The insulator has just enough extra anions to take the electrons of the faces' cut bonds. The channel is an unstrained, ordered cell of eight atoms, and not a random alloy. The insulator was melted and quenched between the faces by the learned potential PET-MAD, with every mass set to 25 u, under restraints that keep the channel whole, its back bonds free of anions, the anions apart and the film unpolarised. Then r²SCAN relaxed it for up to about eight steps at one k-point, with the channel's inner planes held, and lined up the two sides by the potentials at their atoms. The insulator's edges are medians over 6 cells of the glass alone, which PET-MAD quenched and r²SCAN relaxed. They are from PBE0 with 1/ε∞ of exact exchange, in one snapshot of PET-MAD's zero-point and 300 K vibrations. The channel's edges are HSE06's at r²SCAN's lattice, with the valence edge raised as spin–orbit coupling raises r²SCAN's. The code is our DFT code, but for the channel's lattice and spin–orbit shift and the glass's ε∞, which are VASP's.", "check_against_measurements": {"summary": "This method failed its check, against internal photoemission from one group on 12 channels and photoemission from seven groups on silicon. Between channels, a change in the insulator's conduction edge over the channel's valence edge was 0.68 eV off (root mean square), where 0.5 was allowed and predicting no change gives 0.70. A change of insulator was 0.69 eV off for electrons, against 0.64, and 0.87 for holes, against 0.92. Without silica, both were about twice as far off as predicting no change. Against internal photoemission, the conduction edges of insulators other than silica lay 0.5 eV too low on silicon, on average, and 0.5 eV too high on germanium. Barriers for holes were 0.7 eV too high on average, and Al₂O₃'s and HfO₂'s on silicon 0.9 to 2.3 eV too high. Nine of the alloy channels weren't compared, SiGe among them. The channel's gap, which the barrier for electrons subtracts, is unchecked, as are the density, the permittivity and the bonds.", "properties": {}}, "caveats": ["The potential feels no long-range field, and it sets where the ions near the interface end up, and so the interface's dipole. Melting eight pairs again in r²SCAN moved their mean barriers by up to 0.7 eV, and the standard errors leave that out.", "A stack has a gap if r²SCAN gives it over 0.3 eV at its one k-point. The others are averaged in, and the mean is unsound if they are the majority.", "By our own rule, a cell is partly crystallised if its cations' strongest Bragg peak is over half a perfect crystal's. Glassy ones have 0.15 to 0.4 of it, and some lie between.", "The hybrid's gaps of these glasses can miss those of real films by about 2 eV either way. Silica's is 9.9 eV against a measured 8.9 (Afanas'ev and Stesmans, 2000)."], "this_stack": {"electron_barrier_ev": 3.19, "hole_barrier_ev": 3.317, "r2scan_gap_at_one_k_point_ev": 0.106}, "mean_of_all_stacks": {"electron_barrier_ev": 2.792, "hole_barrier_ev": 3.714, "percent_with_a_gap": 90.0}, "partly_crystallised": false, "strongest_bragg_peak_of_the_cations": 0.149, "mean_atom_of_the_channel_faces": {"bonds_to_insulator_anions": 2.0, "bonds_to_insulator_cations": 0.0, "bonds_along_the_face": 0.0, "share_with_under_four_bonds": 0.062}, "largest_force_left_ev_angstrom": 0.718, "quench_ps": 14.1, "structure_from_learned_potential": {"lattice_angstrom": [[11.229, 0.0, 0.0], [0.0, 11.229, 0.0], [0.0, 0.0, 30.71]], "sites_fractional": [["Ge", 0.0231, 0.0208, 0.4571], ["Ge", 0.2325, 0.2282, 0.4579], ["Ge", 0.9843, 0.4664, 0.466], ["Ge", 0.2747, 0.7744, 0.4541], ["Ge", 0.4853, 0.9714, 0.4486], ["Ge", 0.7598, 0.2628, 0.4603], ["Ge", 0.5147, 0.5247, 0.4525], ["Ge", 0.72, 0.7287, 0.4541], ["Ge", 0.3697, 0.121, 0.4099], ["Ge", 0.3731, 0.6288, 0.4078], ["Ge", 0.8713, 0.1215, 0.413], ["Ge", 0.8762, 0.6143, 0.4172], ["Si", 0.1248, 0.3737, 0.4144], ["Si", 0.13, 0.8815, 0.4109], ["Si", 0.6285, 0.3788, 0.4123], ["Si", 0.6241, 0.8649, 0.405], ["Si", 0.2479, 0.9991, 0.3645], ["Si", 0.2459, 0.4969, 0.3678], ["Si", 0.7489, 0.9978, 0.3665], ["Si", 0.7526, 0.4985, 0.3673], ["Ge", 0.9992, 0.2515, 0.3676], ["Ge", 0.0002, 0.7489, 0.3696], ["Ge", 0.5014, 0.2519, 0.3678], ["Ge", 0.4977, 0.7478, 0.362], ["Ge", 0.1264, 0.1236, 0.3199], ["Ge", 0.3736, 0.3764, 0.3199], ["Ge", 0.1264, 0.6236, 0.3199], ["Ge", 0.3736, 0.8764, 0.3199], ["Ge", 0.6264, 0.1236, 0.3199], ["Ge", 0.8736, 0.3764, 0.3199], ["Ge", 0.6264, 0.6236, 0.3199], ["Ge", 0.8736, 0.8764, 0.3199], ["Ge", 0.0014, 0.9986, 0.2732], ["Ge", 0.2486, 0.2514, 0.2732], ["Ge", 0.0014, 0.4986, 0.2732], ["Ge", 0.2486, 0.7514, 0.2732], ["Ge", 0.5014, 0.9986, 0.2732], ["Ge", 0.7486, 0.2514, 0.2732], ["Ge", 0.5014, 0.4986, 0.2732], ["Ge", 0.7486, 0.7514, 0.2732], ["Ge", 0.3736, 0.1236, 0.2275], ["Ge", 0.3736, 0.6236, 0.2275], ["Ge", 0.8736, 0.1236, 0.2275], ["Ge", 0.8736, 0.6236, 0.2275], ["Si", 0.1264, 0.3764, 0.2275], ["Si", 0.1264, 0.8764, 0.2275], ["Si", 0.6264, 0.3764, 0.2275], ["Si", 0.6264, 0.8764, 0.2275], ["Si", 0.2486, 0.9986, 0.1828], ["Si", 0.2486, 0.4986, 0.1828], ["Si", 0.7486, 0.9986, 0.1828], ["Si", 0.7486, 0.4986, 0.1828], ["Ge", 0.0014, 0.2514, 0.1828], ["Ge", 0.0014, 0.7514, 0.1828], ["Ge", 0.5014, 0.2514, 0.1828], ["Ge", 0.5014, 0.7514, 0.1828], ["Ge", 0.1264, 0.1236, 0.1371], ["Ge", 0.3736, 0.3764, 0.1371], ["Ge", 0.1264, 0.6236, 0.1371], ["Ge", 0.3736, 0.8764, 0.1371], ["Ge", 0.6264, 0.1236, 0.1371], ["Ge", 0.8736, 0.3764, 0.1371], ["Ge", 0.6264, 0.6236, 0.1371], ["Ge", 0.8736, 0.8764, 0.1371], ["Ge", 0.0021, 0.9947, 0.0921], ["Ge", 0.2504, 0.2516, 0.0906], ["Ge", 0.006, 0.4919, 0.0921], ["Ge", 0.2508, 0.7517, 0.0902], ["Ge", 0.5051, 0.9948, 0.0867], ["Ge", 0.7544, 0.2428, 0.0896], ["Ge", 0.5084, 0.49, 0.0911], ["Ge", 0.749, 0.7542, 0.0889], ["Ge", 0.3691, 0.1204, 0.045], ["Ge", 0.3743, 0.6134, 0.0494], ["Ge", 0.8582, 0.093, 0.046], ["Ge", 0.8795, 0.6182, 0.05], ["Si", 0.1264, 0.373, 0.044], ["Si", 0.1211, 0.8707, 0.0454], ["Si", 0.629, 0.3634, 0.0438], ["Si", 0.6295, 0.8706, 0.037], ["Si", 0.2261, 0.0135, 0.0028], ["Si", 0.2677, 0.4867, 0.0021], ["Si", 0.7088, 0.9815, 0.9757], ["Si", 0.7475, 0.5029, 0.006], ["Ge", 0.0128, 0.2098, 0.009], ["Ge", 0.0408, 0.6979, 0.0052], ["Ge", 0.4712, 0.267, 0.9978], ["Ge", 0.5228, 0.6982, 0.9997], ["O", 0.9541, 0.3598, 0.5681], ["O", 0.1943, 0.8031, 0.8176], ["O", 0.9348, 0.9082, 0.6477], ["O", 0.5581, 0.0386, 0.6917], ["O", 0.9293, 0.2711, 0.9655], ["O", 0.2616, 0.5124, 0.6557], ["O", 0.7936, 0.918, 0.7052], ["Hf", 0.4637, 0.2051, 0.694], ["O", 0.8583, 0.6668, 0.6982], ["O", 0.7421, 0.3482, 0.8023], ["Hf", 0.6289, 0.4482, 0.6883], ["O", 0.3241, 0.0366, 0.7053], ["O", 0.0369, 0.8211, 0.5872], ["O", 0.6063, 0.7885, 0.7488], ["B", 0.8721, 0.7066, 0.9261], ["B", 0.0458, 0.4501, 0.5631], ["B", 0.7258, 0.8853, 0.6021], ["O", 0.3097, 0.2307, 0.6592], ["Hf", 0.0405, 0.8493, 0.7006], ["O", 0.9182, 0.7684, 0.9639], ["O", 0.7086, 0.5357, 0.867], ["O", 0.4452, 0.4293, 0.6824], ["O", 0.211, 0.0137, 0.8055], ["O", 0.3124, 0.27, 0.5053], ["Hf", 0.3811, 0.2923, 0.8833], ["B", 0.9372, 0.8581, 0.6051], ["O", 0.475, 0.3333, 0.5475], ["Hf", 0.9042, 0.279, 0.6654], ["Hf", 0.9259, 0.5715, 0.6474], ["B", 0.3521, 0.3187, 0.7834], ["O", 0.2413, 0.6995, 0.5845], ["O", 0.798, 0.2606, 0.6045], ["O", 0.6591, 0.7806, 0.8429], ["O", 0.6476, 0.5996, 0.9935], ["O", 0.356, 0.2176, 0.7552], ["O", 0.4749, 0.4468, 0.8901], ["O", 0.065, 0.4522, 0.7621], ["O", 0.0503, 0.3337, 0.8423], ["B", 0.169, 0.4024, 0.7509], ["Hf", 0.6106, 0.2804, 0.5808], ["O", 0.9651, 0.7462, 0.5044], ["O", 0.6116, 0.8624, 0.5931], ["B", 0.8979, 0.8435, 0.5003], ["O", 0.5391, 0.1961, 0.6323], ["O", 0.4133, 0.451, 0.4876], ["O", 0.6039, 0.2934, 0.7157], ["O", 0.6156, 0.4457, 0.6185], ["O", 0.1306, 0.1142, 0.986], ["O", 0.4804, 0.6776, 0.9437], ["O", 0.2197, 0.9625, 0.8969], ["B", 0.8402, 0.3464, 0.5758], ["O", 0.5189, 0.5524, 0.8028], ["O", 0.3088, 0.947, 0.9664], ["O", 0.0063, 0.435, 0.9277], ["O", 0.2483, 0.5704, 0.9601], ["O", 0.6709, 0.1203, 0.9717], ["Hf", 0.929, 0.3666, 0.7924], ["O", 0.0472, 0.9105, 0.9365], ["O", 0.4662, 0.2287, 0.9412], ["O", 0.8049, 0.4331, 0.6729], ["O", 0.9993, 0.9259, 0.7674], ["O", 0.7769, 0.8359, 0.4911], ["O", 0.5821, 0.0418, 0.4863], ["Hf", 0.0631, 0.4961, 0.8725], ["O", 0.615, 0.6274, 0.479], ["O", 0.8575, 0.1023, 0.6792], ["O", 0.2269, 0.8562, 0.6828], ["O", 0.7454, 0.4219, 0.561], ["O", 0.0743, 0.2121, 0.6559], ["Hf", 0.1868, 0.1613, 0.7073], ["O", 0.0538, 0.5026, 0.5167], ["Hf", 0.2491, 0.6969, 0.6452], ["B", 0.3153, 0.9442, 0.6765], ["B", 0.4368, 0.6255, 0.8189], ["O", 0.2104, 0.7018, 0.4968], ["O", 0.0378, 0.0541, 0.8793], ["B", 0.2622, 0.9031, 0.8092], ["O", 0.0193, 0.4253, 0.6566], ["O", 0.4123, 0.8808, 0.9027], ["O", 0.0699, 0.0239, 0.7033], ["B", 0.7114, 0.498, 0.5972], ["Hf", 0.9305, 0.0939, 0.7447], ["O", 0.3856, 0.8744, 0.476], ["Hf", 0.349, 0.5665, 0.9053], ["Hf", 0.3907, 0.0863, 0.8115], ["O", 0.9008, 0.2742, 0.7309], ["O", 0.0159, 0.5638, 0.587], ["O", 0.4489, 0.1063, 0.8719], ["O", 0.9434, 0.6481, 0.8984], ["Hf", 0.8047, 0.6745, 0.8478], ["O", 0.8507, 0.9691, 0.9607], ["O", 0.7589, 0.7307, 0.9146], ["O", 0.6215, 0.2632, 0.8693], ["O", 0.8738, 0.3573, 0.4806], ["O", 0.723, 0.0606, 0.8686], ["B", 0.3997, 0.3526, 0.5134], ["B", 0.3167, 0.9277, 0.9213], ["O", 0.1244, 0.1271, 0.4796], ["O", 0.928, 0.5236, 0.8287], ["Hf", 0.7193, 0.1627, 0.8181], ["B", 0.9668, 0.825, 0.7888], ["B", 0.9376, 0.8911, 0.9526], ["O", 0.1874, 0.347, 0.7124], ["O", 0.8273, 0.8381, 0.5859], ["B", 0.6185, 0.1083, 0.5194], ["O", 0.4114, 0.6422, 0.6692], ["O", 0.2652, 0.4015, 0.781], ["B", 0.3798, 0.5258, 0.6705], ["B", 0.9198, 0.3864, 0.9521], ["O", 0.3652, 0.3859, 0.9893], ["O", 0.6238, 0.9304, 0.9357], ["O", 0.4374, 0.3154, 0.816], ["O", 0.9073, 0.1813, 0.8102], ["Hf", 0.5676, 0.7874, 0.8962], ["Hf", 0.607, 0.4282, 0.8384], ["O", 0.6284, 0.586, 0.7257], ["O", 0.7758, 0.5897, 0.6099], ["O", 0.8209, 0.4535, 0.9641], ["O", 0.2606, 0.2023, 0.8457], ["O", 0.5863, 0.097, 0.5625], ["Hf", 0.1821, 0.3552, 0.6389], ["O", 0.4452, 0.6719, 0.8616], ["O", 0.6897, 0.211, 0.5131], ["O", 0.1548, 0.4004, 0.5782], ["O", 0.2031, 0.6275, 0.8623], ["O", 0.074, 0.6907, 0.667], ["O", 0.2493, 0.415, 0.8915], ["O", 0.9237, 0.8032, 0.8272], ["O", 0.3882, 0.9342, 0.641], ["B", 0.661, 0.6821, 0.748], ["O", 0.5622, 0.0821, 0.7865], ["B", 0.1, 0.9793, 0.9041], ["Hf", 0.0955, 0.1555, 0.831], ["B", 0.8699, 0.6833, 0.7406], ["O", 0.7356, 0.9813, 0.6324], ["Hf", 0.6422, 0.9587, 0.7421], ["Hf", 0.5998, 0.1171, 0.9088], ["Hf", 0.0949, 0.6882, 0.5457], ["B", 0.2421, 0.6936, 0.8261], ["O", 0.3835, 0.9075, 0.8056], ["O", 0.0928, 0.1769, 0.7646], ["O", 0.7753, 0.0418, 0.7724], ["O", 0.9475, 0.958, 0.5021], ["O", 0.329, 0.6493, 0.7992], ["O", 0.9778, 0.7312, 0.7553], ["B", 0.8259, 0.9826, 0.6673], ["O", 0.777, 0.6722, 0.7704], ["Hf", 0.5457, 0.0069, 0.6241]]}, "structure_after_r2scan": {"lattice_angstrom": [[11.229, 0.0, 0.0], [0.0, 11.229, 0.0], [0.0, 0.0, 30.71]], "sites_fractional": [["Ge", 0.0197, 0.0249, 0.4555], ["Ge", 0.2301, 0.2282, 0.4567], ["Ge", 0.9821, 0.4673, 0.4643], ["Ge", 0.2737, 0.7757, 0.4508], ["Ge", 0.4821, 0.9718, 0.4486], ["Ge", 0.7587, 0.268, 0.4585], ["Ge", 0.5132, 0.525, 0.4509], ["Ge", 0.7149, 0.7282, 0.4534], ["Ge", 0.3686, 0.1213, 0.4097], ["Ge", 0.3738, 0.63, 0.406], ["Ge", 0.8684, 0.1246, 0.4122], ["Ge", 0.8752, 0.6167, 0.4176], ["Si", 0.1244, 0.3754, 0.414], ["Si", 0.1276, 0.8841, 0.4103], ["Si", 0.6279, 0.3807, 0.411], ["Si", 0.6213, 0.867, 0.4052], ["Si", 0.2475, 0.9995, 0.3641], ["Si", 0.2462, 0.4974, 0.3668], ["Si", 0.7484, 0.998, 0.366], ["Si", 0.7536, 0.5001, 0.3667], ["Ge", 0.9991, 0.2525, 0.367], ["Ge", 0.9996, 0.7497, 0.3691], ["Ge", 0.5013, 0.2519, 0.3672], ["Ge", 0.4987, 0.7492, 0.3611], ["Ge", 0.1264, 0.1236, 0.3199], ["Ge", 0.3736, 0.3764, 0.3199], ["Ge", 0.1264, 0.6236, 0.3199], ["Ge", 0.3736, 0.8764, 0.3199], ["Ge", 0.6264, 0.1236, 0.3199], ["Ge", 0.8736, 0.3764, 0.3199], ["Ge", 0.6264, 0.6236, 0.3199], ["Ge", 0.8736, 0.8764, 0.3199], ["Ge", 0.0014, 0.9986, 0.2732], ["Ge", 0.2486, 0.2514, 0.2732], ["Ge", 0.0014, 0.4986, 0.2732], ["Ge", 0.2486, 0.7514, 0.2732], ["Ge", 0.5014, 0.9986, 0.2732], ["Ge", 0.7486, 0.2514, 0.2732], ["Ge", 0.5014, 0.4986, 0.2732], ["Ge", 0.7486, 0.7514, 0.2732], ["Ge", 0.3736, 0.1236, 0.2275], ["Ge", 0.3736, 0.6236, 0.2275], ["Ge", 0.8736, 0.1236, 0.2275], ["Ge", 0.8736, 0.6236, 0.2275], ["Si", 0.1264, 0.3764, 0.2275], ["Si", 0.1264, 0.8764, 0.2275], ["Si", 0.6264, 0.3764, 0.2275], ["Si", 0.6264, 0.8764, 0.2275], ["Si", 0.2486, 0.9986, 0.1828], ["Si", 0.2486, 0.4986, 0.1828], ["Si", 0.7486, 0.9986, 0.1828], ["Si", 0.7486, 0.4986, 0.1828], ["Ge", 0.0014, 0.2514, 0.1828], ["Ge", 0.0014, 0.7514, 0.1828], ["Ge", 0.5014, 0.2514, 0.1828], ["Ge", 0.5014, 0.7514, 0.1828], ["Ge", 0.1264, 0.1236, 0.1371], ["Ge", 0.3736, 0.3764, 0.1371], ["Ge", 0.1264, 0.6236, 0.1371], ["Ge", 0.3736, 0.8764, 0.1371], ["Ge", 0.6264, 0.1236, 0.1371], ["Ge", 0.8736, 0.3764, 0.1371], ["Ge", 0.6264, 0.6236, 0.1371], ["Ge", 0.8736, 0.8764, 0.1371], ["Ge", 0.9947, 0.0011, 0.0918], ["Ge", 0.2487, 0.2533, 0.0905], ["Ge", 0.0068, 0.4912, 0.0923], ["Ge", 0.2495, 0.7529, 0.0906], ["Ge", 0.5038, 0.9959, 0.0862], ["Ge", 0.7556, 0.2416, 0.0888], ["Ge", 0.5065, 0.4917, 0.0912], ["Ge", 0.746, 0.7594, 0.0877], ["Ge", 0.3654, 0.122, 0.0439], ["Ge", 0.3725, 0.6159, 0.0495], ["Ge", 0.8517, 0.0902, 0.0421], ["Ge", 0.8704, 0.6085, 0.0501], ["Si", 0.124, 0.373, 0.0431], ["Si", 0.123, 0.878, 0.0457], ["Si", 0.6242, 0.3627, 0.0434], ["Si", 0.6253, 0.8746, 0.034], ["Si", 0.2209, 0.0206, 0.0006], ["Si", 0.2632, 0.4916, 0.003], ["Si", 0.698, 0.9884, 0.9727], ["Si", 0.735, 0.5024, 0.0042], ["Ge", 0.007, 0.2128, 0.0091], ["Ge", 0.0158, 0.7198, 0.0093], ["Ge", 0.4632, 0.2729, 0.997], ["Ge", 0.5166, 0.7016, 0.9993], ["O", 0.947, 0.3755, 0.5699], ["O", 0.1814, 0.8145, 0.8174], ["O", 0.9477, 0.9506, 0.6351], ["O", 0.55, 0.0412, 0.6898], ["O", 0.916, 0.2746, 0.9671], ["O", 0.2466, 0.554, 0.6544], ["O", 0.8464, 0.9371, 0.7012], ["Hf", 0.4508, 0.2042, 0.691], ["O", 0.8573, 0.6814, 0.6993], ["O", 0.7257, 0.3615, 0.8009], ["Hf", 0.6121, 0.4648, 0.6864], ["O", 0.3118, 0.057, 0.7002], ["O", 0.0409, 0.8395, 0.5784], ["O", 0.6141, 0.802, 0.7448], ["B", 0.8584, 0.711, 0.9267], ["B", 0.0376, 0.4661, 0.5636], ["B", 0.7279, 0.8937, 0.5997], ["O", 0.3062, 0.2611, 0.6605], ["Hf", 0.0193, 0.8736, 0.6933], ["O", 0.906, 0.7769, 0.9647], ["O", 0.6899, 0.5482, 0.8654], ["O", 0.438, 0.4903, 0.677], ["O", 0.1941, 0.0241, 0.8034], ["O", 0.3126, 0.2671, 0.504], ["Hf", 0.3575, 0.2992, 0.8847], ["B", 0.9433, 0.8822, 0.5964], ["O", 0.4689, 0.3455, 0.5457], ["Hf", 0.897, 0.303, 0.6634], ["Hf", 0.9118, 0.5935, 0.6446], ["B", 0.3349, 0.3282, 0.7839], ["O", 0.2373, 0.7133, 0.574], ["O", 0.7879, 0.2738, 0.6017], ["O", 0.6468, 0.787, 0.8419], ["O", 0.6434, 0.6061, 0.9918], ["O", 0.3355, 0.2292, 0.7549], ["O", 0.4552, 0.4505, 0.8895], ["O", 0.0526, 0.4702, 0.7641], ["O", 0.0301, 0.3385, 0.8417], ["B", 0.1577, 0.4226, 0.7526], ["Hf", 0.6044, 0.2927, 0.5792], ["O", 0.9637, 0.7585, 0.4965], ["O", 0.6141, 0.8737, 0.5889], ["B", 0.8883, 0.8513, 0.4967], ["O", 0.5349, 0.2045, 0.6311], ["O", 0.404, 0.4492, 0.4826], ["O", 0.5716, 0.3132, 0.7139], ["O", 0.6053, 0.4575, 0.6157], ["O", 0.1252, 0.1199, 0.9835], ["O", 0.4696, 0.6809, 0.9432], ["O", 0.2072, 0.9684, 0.8946], ["B", 0.8315, 0.3617, 0.5743], ["O", 0.499, 0.5539, 0.8008], ["O", 0.3018, 0.9559, 0.9633], ["O", 0.9955, 0.4354, 0.9275], ["O", 0.2333, 0.5788, 0.9622], ["O", 0.6605, 0.1276, 0.9682], ["Hf", 0.9155, 0.3769, 0.7909], ["O", 0.0374, 0.9139, 0.9352], ["O", 0.4546, 0.2336, 0.9405], ["O", 0.7903, 0.4505, 0.6687], ["O", 0.9742, 0.9705, 0.7804], ["O", 0.7669, 0.8354, 0.4912], ["O", 0.5797, 0.0478, 0.485], ["Hf", 0.0489, 0.4994, 0.8725], ["O", 0.6107, 0.6276, 0.4785], ["O", 0.8509, 0.1262, 0.6723], ["O", 0.2094, 0.8895, 0.6698], ["O", 0.7386, 0.4379, 0.5589], ["O", 0.0701, 0.2387, 0.6574], ["Hf", 0.1747, 0.1848, 0.7082], ["O", 0.0466, 0.5088, 0.5154], ["Hf", 0.2263, 0.7305, 0.6345], ["B", 0.3009, 0.9719, 0.668], ["B", 0.4205, 0.6298, 0.8178], ["O", 0.2002, 0.6889, 0.4879], ["O", 0.0227, 0.0599, 0.8793], ["B", 0.2478, 0.9129, 0.8061], ["O", 0.0096, 0.4527, 0.6568], ["O", 0.3993, 0.8843, 0.899], ["O", 0.0636, 0.041, 0.7063], ["B", 0.6995, 0.513, 0.5948], ["Hf", 0.9122, 0.1065, 0.7404], ["O", 0.382, 0.874, 0.4757], ["Hf", 0.3339, 0.5749, 0.9059], ["Hf", 0.3653, 0.1016, 0.8126], ["O", 0.8839, 0.2914, 0.7284], ["O", 0.0042, 0.5827, 0.5841], ["O", 0.4288, 0.1158, 0.8724], ["O", 0.9314, 0.6519, 0.9001], ["Hf", 0.7959, 0.6834, 0.8473], ["O", 0.8361, 0.9742, 0.9535], ["O", 0.7466, 0.7379, 0.915], ["O", 0.6116, 0.2699, 0.8675], ["O", 0.8728, 0.3594, 0.48], ["O", 0.7018, 0.064, 0.8628], ["B", 0.3946, 0.3559, 0.511], ["B", 0.3056, 0.9339, 0.9183], ["O", 0.1204, 0.1298, 0.4786], ["O", 0.9122, 0.5314, 0.829], ["Hf", 0.7033, 0.1763, 0.8155], ["B", 0.9534, 0.8581, 0.7924], ["B", 0.9258, 0.8986, 0.9497], ["O", 0.179, 0.3743, 0.713], ["O", 0.8301, 0.8522, 0.5817], ["B", 0.6153, 0.1174, 0.5173], ["O", 0.3897, 0.6984, 0.661], ["O", 0.2517, 0.4147, 0.7832], ["B", 0.3674, 0.5807, 0.6659], ["B", 0.9087, 0.3881, 0.9521], ["O", 0.3613, 0.3951, 0.9862], ["O", 0.6101, 0.9378, 0.933], ["O", 0.4179, 0.3172, 0.8173], ["O", 0.8852, 0.1904, 0.8078], ["Hf", 0.5557, 0.7905, 0.8954], ["Hf", 0.5903, 0.4368, 0.8384], ["O", 0.6314, 0.5955, 0.7268], ["O", 0.7594, 0.6082, 0.6076], ["O", 0.8092, 0.4573, 0.9622], ["O", 0.2352, 0.2107, 0.8459], ["O", 0.584, 0.1075, 0.5607], ["Hf", 0.1784, 0.3879, 0.6419], ["O", 0.4319, 0.6729, 0.8608], ["O", 0.6853, 0.2203, 0.5106], ["O", 0.1466, 0.4217, 0.5804], ["O", 0.1898, 0.6357, 0.8614], ["O", 0.0528, 0.7209, 0.6586], ["O", 0.2299, 0.425, 0.8928], ["O", 0.9161, 0.8109, 0.8291], ["O", 0.3792, 0.9704, 0.6336], ["B", 0.6657, 0.694, 0.7471], ["O", 0.5358, 0.096, 0.7866], ["B", 0.0881, 0.9847, 0.9026], ["Hf", 0.0712, 0.1568, 0.8283], ["B", 0.8697, 0.7093, 0.741], ["O", 0.7346, 0.9808, 0.6336], ["Hf", 0.6048, 0.9759, 0.7457], ["Hf", 0.5857, 0.1235, 0.9063], ["Hf", 0.0883, 0.6949, 0.5384], ["B", 0.2277, 0.7038, 0.8258], ["O", 0.3682, 0.9212, 0.7997], ["O", 0.0731, 0.2029, 0.7632], ["O", 0.7428, 0.0699, 0.7605], ["O", 0.9307, 0.9681, 0.4985], ["O", 0.3144, 0.6612, 0.7985], ["O", 0.968, 0.7773, 0.7537], ["B", 0.8402, 0.0047, 0.6601], ["O", 0.7786, 0.688, 0.771], ["Hf", 0.5454, 0.0159, 0.6202]]}, "definitions": "The barrier for holes is the channel's valence edge less the insulator's, and that for electrons is the insulator's conduction edge less the channel's. By our own rule, the glass's valence edge passes over one filled level for every 20 anions, which in oxides usually puts it 0.2 to 0.7 eV under the highest, and with nitrogen can put it further. Its conduction edge passes over up to as many empty levels that are spread over fewer than ten atoms.", "run_times": ["r²SCAN and HSE06 on the channel's crystal in our DFT code (8 atoms): 227 s on 16 vCPUs (AMD EPYC).", "melt, quench and vibrations of the glass with PET-MAD, 6 runs (110 atoms): 899 to 1,088 s each on 4 vCPUs (Intel Xeon).", "r²SCAN relaxation of the glass in our DFT code, 6 runs (110 atoms): 247 to 1,365 s each on 16 vCPUs (AMD EPYC, Intel Xeon).", "levels of the glass in our DFT code, once with HSE06 and twice with dielectric-dependent PBE0, 6 runs (110 atoms): 320 to 625 s each on 16 vCPUs (AMD EPYC, Intel Xeon).", "melt and quench of the insulator on the channel with PET-MAD, 10 runs (236 atoms): 1,027 to 1,796 s each on 16 vCPUs (AMD EPYC).", "r²SCAN relaxation of the stack in our DFT code, 10 runs (236 atoms): 247 to 826 s each on 16 vCPUs (AMD EPYC, Intel Xeon)."]}